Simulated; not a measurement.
{"formula": "K4MgH6", "space_group": "P4/mnc", "property": "effective masses", "method": {"name": "r²SCAN without spin–orbit coupling or phonons, as the bare bands' conductivity masses, averaged over each edge's carriers at 300 K", "program": "The DFT code and BoltzTraP2 26.3.1", "known_error": "We have no test on bands as narrow as its holes', whose masses depend strongly on the functional, and whose real carriers often hop as small polarons, while in our tests the electrons' masses of 12 semiconductors were 8% off HSE06's."}, "notes": ["A carrier's mass is the harmonic mean over directions.", "The distance to the next band is the least at one k-point, among the states within 0.1 eV of the edge.", "The remaining notes are on the crystal's structure and ground state.", "The gap in r²SCAN is typically 20 to 30% too narrow, by our tests."], "structure": {"cell": {"a": 7.41, "c": 7.779}, "sites": [["K", "8g", 0.1721, 0.6721, 0.25], ["Mg", "2a", 0, 0, 0], ["H", "4e", 0, 0, 0.2491], ["H", "8h", 0.0843, 0.2697, 0]], "relaxed_in": "r²SCAN", "starting_structure": "a calculated one from the Alexandria database"}, "values": {"electron_mass_mₑ": 0.53, "electron_masses_by_direction_mₑ": {"in the ab plane": 0.55, "along c": 0.49}, "electron_density_of_states_mass_mₑ": 0.52, "effective_density_of_conduction_states_at_300_K_per_cm3": 9.5e+18, "conduction_bottom_at": "Γ", "distance_to_the_next_conduction_band_eV": 1.69, "hole_mass_mₑ": 3.8, "hole_masses_by_direction_mₑ": {"in the ab plane": 8.1, "along c": 1.8}, "hole_density_of_states_mass_mₑ": 6.5, "effective_density_of_valence_states_at_300_K_per_cm3": 4.2e+20, "valence_top_at": "A", "distance_to_the_next_valence_band_eV": 0.0}, "ground_state": {"method": "r²SCAN", "program": "dft", "energy_above_hull_meV_per_atom": 58, "magnetic_order": "none"}, "notes_on_the_results": {"notes": ["Two bands meet at the valence top, to within 5 meV."]}, "run_times": {"this_property": ["r²SCAN single point with band energies, 5 runs (22 atoms, 3×3×3 k-mesh): from 6 s (bands at 127 k-points) to 24 s (bands at 320 k-points) on 16 vCPUs (Intel Xeon), summing to 63 s.", "BoltzTraP2, band interpolation and Boltzmann transport (22 atoms, 5 bands, 242 irreducible k-points): 2 s on 4 vCPUs (AMD EPYC).", "Together these used 17 vCPU-minutes."]}}